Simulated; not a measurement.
{"series": "Selective deposition: H₂ [hydrogen] on what MoO₂Cl₂ [dichlorodioxomolybdenum] leaves on each surface", "what_changes": "the surface", "about": "These values are gathered from the members' own records, and the series may have further members that aren't given here. A pair of members is compared in the methods that have both. The methods disagree on it if two put it in opposite orders, each by more than any stated margin, and it's otherwise too close to tell if one is within that margin. Signs are counted likewise. A percentage is null where the mean size is within the margin. Agreement between methods doesn't show that they're right.", "quantities": [{"quantity": "the whole molecule's adsorption energy, in eV", "methods_and_checks": ["Plane-wave PAW DFT on slabs in the DFT code. Learned potentials proposed the structures, r²SCAN+rVV10 converged them, and any other method is a single point on those. Energies have no zero-point terms. The fastest of the searched reactions is taken for each member, by transition-state theory at 250 °C and 10 Pa, so its sort can change along the series. No rate can exceed the gas's collisions with a site. A star marks what is bound to the surface, and an amorphous face is one small patch, whose sites may not be typical. A product can fall back until its by-product leaves, or until a further step uses it up, which is assumed to take a second. An H atom that splits off an arriving molecule on a metal is assumed not to return. This method's transition states missed our check against measurements: r²SCAN+rVV10 put 18 of 19, mostly of small molecules on silicon and metals, lower against the gas than experiments do, and was off by 0.38 eV on average (76% of their mean size, or 3.7 decades in a rate at 250 °C), and rev-vdW-DF2 by 0.30 eV (59%). A second check judged r²SCAN+rVV10's mean errors by pass marks that we fixed beforehand. Its measurements are mostly of small molecules, and its desorptions mostly of weakly bound ones, near 200 K. The 55 free-energy barriers to desorption from metals were 22% off, mostly too high, which passes, but is no better than guessing one value for all (rev-vdW-DF2 was 30% off, mostly too low, and misses). Without Au and Ag r²SCAN+rVV10's error is 32%, which would miss. The 31 on bare oxides and graphite were 18% off, which passes (rev-vdW-DF2 was 29% off, and misses). The 20 prefactors of desorption were 1.5 decades off, mostly too high, which only just passes, but is no better than guessing one value for all. The 16 free-energy barriers to a first reaction on metals were 26% off, mostly too low, which misses (rev-vdW-DF2 was 26% off, mostly too low, and misses). The 14 free-energy barriers to a layer's decomposition on metals were 51% off, mostly too high, which misses, and is no better than guessing one value for all (rev-vdW-DF2 was 50% off, and misses). The worst was four times too high, in a perfect layer that left its fragments no free site, and 3 more layers gave no value. The 10 chances that a precursor reacts at a collision were 4.2 decades off, too high in 8, which misses, and is no better than guessing one value for all (rev-vdW-DF2 was 4.0 decades off, too high in 8, and misses). About half of those references are our estimates from the dose that saturates a face, whereas the calculation is for its best site. The 12 chances that H₂ or CH₄ reacts at a collision with a metal were 1.6 decades off, too high in 12, which passes (rev-vdW-DF2 was 1.0 decades off, too high in 10, and passes). The 43 full layers' densities were 27% off, which misses. On metals the outcome was right for 42 of 43 molecules that react on heating, and 18 of 27 that leave whole, which misses. Another 5 of its slowest cases hadn't ended. No rate was checked for a precursor of Mo, Ru or Hf, on a native oxide, or for any precursor on a layer. These are calculated steps on ideal slabs, and no forecast of whether or where a film grows, even where the methods agree. A rule that we built on such steps called 22 of 50 published cases of selective deposition rightly (44%), where always saying “no selectivity” gets 25."], "members": [{"member": "Si(100)-(2×1), with one H on each dimer atom", "note": "The fragment is taken as given. By r²SCAN+rVV10 at 250 °C and 10 Pa it forms at 10^-6.6 s⁻¹ for each site. That first reaction has doubts of its own. A faster one sends the precursor's centre back to the gas, and so leaves no fragment. Our H-terminated Si(100) is taken to keep all its H, but a dimer's loss of H₂ costs only 2.2 eV on average in r²SCAN+rVV10. So a hot face has some bare dimers, whose reactions are left out, and can outweigh those that are given.", "r²SCAN+rVV10": -0.22, "rev-vdW-DF2": -0.17, "optB88-vdW": -0.16, "HSE06-D3(BJ)": -0.28}, {"member": "TiN(111), with a full layer of O in the places of the next N, and H on one O in three", "note": "One of the face's protons moved to, or well towards, another atom under the bound molecule. The binding includes that, and no barrier to it was searched for. The fragment is taken as given. By r²SCAN+rVV10 at 250 °C and 10 Pa it forms at 10^2.7 s⁻¹ for each site. Our oxidised TiN ends in a closed, ordered layer, in which each O is bonded to three Ti, with no terminal OH or open Ti. In r²SCAN+rVV10 at 250 °C, eight inhibitors reacted 3 to 26 decades more slowly on it than on our amorphous TiO₂, so a real, disordered oxide on TiN may be far more reactive.", "r²SCAN+rVV10": -0.11, "rev-vdW-DF2": 0.19, "optB88-vdW": 0.14}, {"member": "amorphous HfO₂ with 6.7 OH per nm²", "note": "D3's coefficients for Mo switch near these structures, by a step of about 0.09 eV for each such atom, so HSE06-D3(BJ)'s values are less sure. The fragment is taken as given. By r²SCAN+rVV10 at 250 °C and 10 Pa it forms at 10^4.2 s⁻¹ for each site. That first reaction has doubts of its own.", "r²SCAN+rVV10": -0.11, "rev-vdW-DF2": -0.09, "optB88-vdW": -0.12, "HSE06-D3(BJ)": -0.13, "ωB97M-V": -0.13}, {"member": "amorphous MoO₃ with 4.1 OH per nm² (a model of molybdenum's native oxide)", "note": "D3's coefficients for Mo switch near these structures, by a step of about 0.18 eV for each such atom, so HSE06-D3(BJ)'s values are less sure. The fragment is taken as given. By r²SCAN+rVV10 at 250 °C and 10 Pa it forms at 10^-1.5 s⁻¹ for each site. That first reaction has doubts of its own.", "r²SCAN+rVV10": -0.04, "rev-vdW-DF2": -0.05, "optB88-vdW": -0.06, "HSE06-D3(BJ)": -0.04}, {"member": "amorphous Ta₂O₅ with 4.7 OH per nm²", "note": "D3's coefficients for Mo switch near these structures, by a step of about 0.08 eV for each such atom, so HSE06-D3(BJ)'s values are less sure. The fragment is taken as given. By r²SCAN+rVV10 at 250 °C and 10 Pa it forms at 10^4.2 s⁻¹ for each site. That first reaction has doubts of its own.", "r²SCAN+rVV10": -0.06, "rev-vdW-DF2": -0.06, "optB88-vdW": -0.07, "HSE06-D3(BJ)": -0.09, "ωB97M-V": -0.05}, {"member": "amorphous TiO₂ with 4.1 OH per nm²", "note": "D3's coefficients for Mo switch near these structures, by a step of about 0.09 eV for each such atom, so HSE06-D3(BJ)'s values are less sure. The fragment is taken as given. By r²SCAN+rVV10 at 250 °C and 10 Pa it forms at 10^4.2 s⁻¹ for each site. That first reaction has doubts of its own.", "r²SCAN+rVV10": -0.04, "rev-vdW-DF2": -0.04, "optB88-vdW": -0.06, "HSE06-D3(BJ)": -0.07, "ωB97M-V": -0.05}, {"member": "amorphous WO₃ with 4.1 OH per nm² (a model of tungsten's native oxide)", "note": "D3's coefficients for W switch near these structures, by a step of about 0.12 eV for each such atom, so HSE06-D3(BJ)'s values are less sure. The fragment is taken as given. By r²SCAN+rVV10 at 250 °C and 10 Pa it forms at 10^1.9 s⁻¹ for each site. That first reaction has doubts of its own.", "r²SCAN+rVV10": -0.03, "rev-vdW-DF2": -0.03, "optB88-vdW": -0.05, "HSE06-D3(BJ)": -0.05}, {"member": "hydroxylated monoclinic ZrO₂(-111), with 4.5 bridging OH per nm²", "note": "D3's coefficients for Mo switch near these structures, by a step of about 0.10 eV for each such atom, so HSE06-D3(BJ)'s values are less sure. The fragment is taken as given. By r²SCAN+rVV10 at 250 °C and 10 Pa it forms at 10^4.2 s⁻¹ for each site. That first reaction has doubts of its own.", "r²SCAN+rVV10": -0.19, "rev-vdW-DF2": -0.15, "optB88-vdW": -0.18, "HSE06-D3(BJ)": -0.2, "ωB97M-V": -0.21}]}, {"quantity": "the energy of the fastest reaction's top, from the reactants, in eV", "methods_and_checks": ["Plane-wave PAW DFT on slabs in the DFT code. Learned potentials proposed the structures, r²SCAN+rVV10 converged them, and any other method is a single point on those. Energies have no zero-point terms. The fastest of the searched reactions is taken for each member, by transition-state theory at 250 °C and 10 Pa, so its sort can change along the series. No rate can exceed the gas's collisions with a site. A star marks what is bound to the surface, and an amorphous face is one small patch, whose sites may not be typical. A product can fall back until its by-product leaves, or until a further step uses it up, which is assumed to take a second. An H atom that splits off an arriving molecule on a metal is assumed not to return. This method's transition states missed our check against measurements: r²SCAN+rVV10 put 18 of 19, mostly of small molecules on silicon and metals, lower against the gas than experiments do, and was off by 0.38 eV on average (76% of their mean size, or 3.7 decades in a rate at 250 °C), and rev-vdW-DF2 by 0.30 eV (59%). A second check judged r²SCAN+rVV10's mean errors by pass marks that we fixed beforehand. Its measurements are mostly of small molecules, and its desorptions mostly of weakly bound ones, near 200 K. The 55 free-energy barriers to desorption from metals were 22% off, mostly too high, which passes, but is no better than guessing one value for all (rev-vdW-DF2 was 30% off, mostly too low, and misses). Without Au and Ag r²SCAN+rVV10's error is 32%, which would miss. The 31 on bare oxides and graphite were 18% off, which passes (rev-vdW-DF2 was 29% off, and misses). The 20 prefactors of desorption were 1.5 decades off, mostly too high, which only just passes, but is no better than guessing one value for all. The 16 free-energy barriers to a first reaction on metals were 26% off, mostly too low, which misses (rev-vdW-DF2 was 26% off, mostly too low, and misses). The 14 free-energy barriers to a layer's decomposition on metals were 51% off, mostly too high, which misses, and is no better than guessing one value for all (rev-vdW-DF2 was 50% off, and misses). The worst was four times too high, in a perfect layer that left its fragments no free site, and 3 more layers gave no value. The 10 chances that a precursor reacts at a collision were 4.2 decades off, too high in 8, which misses, and is no better than guessing one value for all (rev-vdW-DF2 was 4.0 decades off, too high in 8, and misses). About half of those references are our estimates from the dose that saturates a face, whereas the calculation is for its best site. The 12 chances that H₂ or CH₄ reacts at a collision with a metal were 1.6 decades off, too high in 12, which passes (rev-vdW-DF2 was 1.0 decades off, too high in 10, and passes). The 43 full layers' densities were 27% off, which misses. On metals the outcome was right for 42 of 43 molecules that react on heating, and 18 of 27 that leave whole, which misses. Another 5 of its slowest cases hadn't ended. No rate was checked for a precursor of Mo, Ru or Hf, on a native oxide, or for any precursor on a layer. These are calculated steps on ideal slabs, and no forecast of whether or where a film grows, even where the methods agree. A rule that we built on such steps called 22 of 50 published cases of selective deposition rightly (44%), where always saying “no selectivity” gets 25."], "members": [{"member": "Si(100)-(2×1), with one H on each dimer atom", "note": "MoOCl(μ-O)* + H₂ → MoHCl(OH)(μ-O)*. The total spin changes on its way, and that crossing wasn't calculated. Its path passes through a reacted state 0.6 eV below its product in r²SCAN+rVV10, in which the new bonds aren't yet those of the equation. The reaction may stop there, and that earlier step has no rate of its own here. The fragment is taken as given. By r²SCAN+rVV10 at 250 °C and 10 Pa it forms at 10^-6.6 s⁻¹ for each site. That first reaction has doubts of its own. A faster one sends the precursor's centre back to the gas, and so leaves no fragment. Our H-terminated Si(100) is taken to keep all its H, but a dimer's loss of H₂ costs only 2.2 eV on average in r²SCAN+rVV10. So a hot face has some bare dimers, whose reactions are left out, and can outweigh those that are given.", "r²SCAN+rVV10": 0.89, "rev-vdW-DF2": 1.0, "optB88-vdW": 1.07, "HSE06-D3(BJ)": 0.82}, {"member": "TiN(111), with a full layer of O in the places of the next N, and H on one O in three", "note": "MoO₂Cl* + H₂ → MoHOCl(OH)*. Bonds changed as its surface was relaxed, so that may differ from its description. One of the face's protons moved to, or well towards, another atom under the bound molecule. The binding includes that, and no barrier to it was searched for. The fragment is taken as given. By r²SCAN+rVV10 at 250 °C and 10 Pa it forms at 10^2.7 s⁻¹ for each site. Our oxidised TiN ends in a closed, ordered layer, in which each O is bonded to three Ti, with no terminal OH or open Ti. In r²SCAN+rVV10 at 250 °C, eight inhibitors reacted 3 to 26 decades more slowly on it than on our amorphous TiO₂, so a real, disordered oxide on TiN may be far more reactive.", "r²SCAN+rVV10": 1.16, "rev-vdW-DF2": 1.26, "optB88-vdW": 1.29}, {"member": "amorphous HfO₂ with 6.7 OH per nm²", "note": "MoO₂Cl* + H₂ → MoHO₂* + HCl. In r²SCAN+rVV10 its products lie 0.31 eV above that top, which can matter more to its rate. D3's coefficients for Mo switch near these structures, by a step of about 0.09 eV for each such atom, so HSE06-D3(BJ)'s values are less sure. The fragment is taken as given. By r²SCAN+rVV10 at 250 °C and 10 Pa it forms at 10^4.2 s⁻¹ for each site. That first reaction has doubts of its own.", "r²SCAN+rVV10": 1.14, "rev-vdW-DF2": 1.1, "optB88-vdW": 1.13, "HSE06-D3(BJ)": 1.13, "ωB97M-V": 1.32}, {"member": "amorphous MoO₃ with 4.1 OH per nm² (a model of molybdenum's native oxide)", "note": "MoO₂Cl* + H₂ → MoHO₂* + HCl. Its top is the highest structure on the lowest way through all that DFT's search calculated, and may be no true saddle. D3's coefficients for Mo switch near these structures, by a step of about 0.18 eV for each such atom, so HSE06-D3(BJ)'s values are less sure. The fragment is taken as given. By r²SCAN+rVV10 at 250 °C and 10 Pa it forms at 10^-1.5 s⁻¹ for each site. That first reaction has doubts of its own.", "r²SCAN+rVV10": 1.21, "rev-vdW-DF2": 1.24, "optB88-vdW": 1.27, "HSE06-D3(BJ)": 1.2, "ωB97M-V": 1.3}, {"member": "amorphous Ta₂O₅ with 4.7 OH per nm²", "note": "MoO₂Cl* + H₂ → MoHO₂* + HCl. In r²SCAN+rVV10 its products lie 0.21 eV above that top, which can matter more to its rate. D3's coefficients for Mo switch near these structures, by a step of about 0.08 eV for each such atom, so HSE06-D3(BJ)'s values are less sure. The fragment is taken as given. By r²SCAN+rVV10 at 250 °C and 10 Pa it forms at 10^4.2 s⁻¹ for each site. That first reaction has doubts of its own.", "r²SCAN+rVV10": 1.32, "rev-vdW-DF2": 1.37, "optB88-vdW": 1.41, "HSE06-D3(BJ)": 1.34, "ωB97M-V": 1.52}, {"member": "amorphous TiO₂ with 4.1 OH per nm²", "note": "MoO₂Cl* + H₂ → MoHO₂* + HCl. D3's coefficients for Mo switch near these structures, by a step of about 0.09 eV for each such atom, so HSE06-D3(BJ)'s values are less sure. The fragment is taken as given. By r²SCAN+rVV10 at 250 °C and 10 Pa it forms at 10^4.2 s⁻¹ for each site. That first reaction has doubts of its own.", "r²SCAN+rVV10": 1.2, "rev-vdW-DF2": 1.23, "optB88-vdW": 1.23, "HSE06-D3(BJ)": 1.29, "ωB97M-V": 1.35}, {"member": "amorphous WO₃ with 4.1 OH per nm² (a model of tungsten's native oxide)", "note": "MoO₂Cl* + H₂ → MoHO₂* + HCl. Another proposed path, which might be lower, came to nothing in DFT. D3's coefficients for W switch near these structures, by a step of about 0.12 eV for each such atom, so HSE06-D3(BJ)'s values are less sure. The fragment is taken as given. By r²SCAN+rVV10 at 250 °C and 10 Pa it forms at 10^1.9 s⁻¹ for each site. That first reaction has doubts of its own.", "r²SCAN+rVV10": 1.33, "rev-vdW-DF2": 1.31, "optB88-vdW": 1.34, "HSE06-D3(BJ)": 1.27, "ωB97M-V": 1.49}, {"member": "hydroxylated monoclinic ZrO₂(-111), with 4.5 bridging OH per nm²", "note": "MoO₂Cl* + H₂ → MoHO₂* + HCl. D3's coefficients for Mo switch near these structures, by a step of about 0.10 eV for each such atom, so HSE06-D3(BJ)'s values are less sure. The fragment is taken as given. By r²SCAN+rVV10 at 250 °C and 10 Pa it forms at 10^4.2 s⁻¹ for each site. That first reaction has doubts of its own.", "r²SCAN+rVV10": 1.56, "rev-vdW-DF2": 1.58, "optB88-vdW": 1.62, "HSE06-D3(BJ)": 1.52, "ωB97M-V": 1.64}]}, {"quantity": "the fastest reaction's barrier from the bound molecule, in eV", "methods_and_checks": ["Plane-wave PAW DFT on slabs in the DFT code. Learned potentials proposed the structures, r²SCAN+rVV10 converged them, and any other method is a single point on those. Energies have no zero-point terms. The fastest of the searched reactions is taken for each member, by transition-state theory at 250 °C and 10 Pa, so its sort can change along the series. No rate can exceed the gas's collisions with a site. A star marks what is bound to the surface, and an amorphous face is one small patch, whose sites may not be typical. A product can fall back until its by-product leaves, or until a further step uses it up, which is assumed to take a second. An H atom that splits off an arriving molecule on a metal is assumed not to return. This method's transition states missed our check against measurements: r²SCAN+rVV10 put 18 of 19, mostly of small molecules on silicon and metals, lower against the gas than experiments do, and was off by 0.38 eV on average (76% of their mean size, or 3.7 decades in a rate at 250 °C), and rev-vdW-DF2 by 0.30 eV (59%). A second check judged r²SCAN+rVV10's mean errors by pass marks that we fixed beforehand. Its measurements are mostly of small molecules, and its desorptions mostly of weakly bound ones, near 200 K. The 55 free-energy barriers to desorption from metals were 22% off, mostly too high, which passes, but is no better than guessing one value for all (rev-vdW-DF2 was 30% off, mostly too low, and misses). Without Au and Ag r²SCAN+rVV10's error is 32%, which would miss. The 31 on bare oxides and graphite were 18% off, which passes (rev-vdW-DF2 was 29% off, and misses). The 20 prefactors of desorption were 1.5 decades off, mostly too high, which only just passes, but is no better than guessing one value for all. The 16 free-energy barriers to a first reaction on metals were 26% off, mostly too low, which misses (rev-vdW-DF2 was 26% off, mostly too low, and misses). The 14 free-energy barriers to a layer's decomposition on metals were 51% off, mostly too high, which misses, and is no better than guessing one value for all (rev-vdW-DF2 was 50% off, and misses). The worst was four times too high, in a perfect layer that left its fragments no free site, and 3 more layers gave no value. The 10 chances that a precursor reacts at a collision were 4.2 decades off, too high in 8, which misses, and is no better than guessing one value for all (rev-vdW-DF2 was 4.0 decades off, too high in 8, and misses). About half of those references are our estimates from the dose that saturates a face, whereas the calculation is for its best site. The 12 chances that H₂ or CH₄ reacts at a collision with a metal were 1.6 decades off, too high in 12, which passes (rev-vdW-DF2 was 1.0 decades off, too high in 10, and passes). The 43 full layers' densities were 27% off, which misses. On metals the outcome was right for 42 of 43 molecules that react on heating, and 18 of 27 that leave whole, which misses. Another 5 of its slowest cases hadn't ended. No rate was checked for a precursor of Mo, Ru or Hf, on a native oxide, or for any precursor on a layer. These are calculated steps on ideal slabs, and no forecast of whether or where a film grows, even where the methods agree. A rule that we built on such steps called 22 of 50 published cases of selective deposition rightly (44%), where always saying “no selectivity” gets 25."], "members": [{"member": "Si(100)-(2×1), with one H on each dimer atom", "note": "MoOCl(μ-O)* + H₂ → MoHCl(OH)(μ-O)*. The total spin changes on its way, and that crossing wasn't calculated. Its path passes through a reacted state 0.6 eV below its product in r²SCAN+rVV10, in which the new bonds aren't yet those of the equation. The reaction may stop there, and that earlier step has no rate of its own here. The fragment is taken as given. By r²SCAN+rVV10 at 250 °C and 10 Pa it forms at 10^-6.6 s⁻¹ for each site. That first reaction has doubts of its own. A faster one sends the precursor's centre back to the gas, and so leaves no fragment. Our H-terminated Si(100) is taken to keep all its H, but a dimer's loss of H₂ costs only 2.2 eV on average in r²SCAN+rVV10. So a hot face has some bare dimers, whose reactions are left out, and can outweigh those that are given.", "r²SCAN+rVV10": 1.11, "rev-vdW-DF2": 1.18, "optB88-vdW": 1.23, "HSE06-D3(BJ)": 1.09}, {"member": "TiN(111), with a full layer of O in the places of the next N, and H on one O in three", "note": "MoO₂Cl* + H₂ → MoHOCl(OH)*. Bonds changed as its surface was relaxed, so that may differ from its description. One of the face's protons moved to, or well towards, another atom under the bound molecule. The binding includes that, and no barrier to it was searched for. The fragment is taken as given. By r²SCAN+rVV10 at 250 °C and 10 Pa it forms at 10^2.7 s⁻¹ for each site. Our oxidised TiN ends in a closed, ordered layer, in which each O is bonded to three Ti, with no terminal OH or open Ti. In r²SCAN+rVV10 at 250 °C, eight inhibitors reacted 3 to 26 decades more slowly on it than on our amorphous TiO₂, so a real, disordered oxide on TiN may be far more reactive.", "r²SCAN+rVV10": 1.27, "rev-vdW-DF2": 1.07, "optB88-vdW": 1.15}, {"member": "amorphous HfO₂ with 6.7 OH per nm²", "note": "MoO₂Cl* + H₂ → MoHO₂* + HCl. In r²SCAN+rVV10 its products lie 0.31 eV above that top, which can matter more to its rate. D3's coefficients for Mo switch near these structures, by a step of about 0.09 eV for each such atom, so HSE06-D3(BJ)'s values are less sure. The fragment is taken as given. By r²SCAN+rVV10 at 250 °C and 10 Pa it forms at 10^4.2 s⁻¹ for each site. That first reaction has doubts of its own.", "r²SCAN+rVV10": 1.25, "rev-vdW-DF2": 1.19, "optB88-vdW": 1.25, "HSE06-D3(BJ)": 1.26, "ωB97M-V": 1.45}, {"member": "amorphous MoO₃ with 4.1 OH per nm² (a model of molybdenum's native oxide)", "note": "MoO₂Cl* + H₂ → MoHO₂* + HCl. Its top is the highest structure on the lowest way through all that DFT's search calculated, and may be no true saddle. D3's coefficients for Mo switch near these structures, by a step of about 0.18 eV for each such atom, so HSE06-D3(BJ)'s values are less sure. The fragment is taken as given. By r²SCAN+rVV10 at 250 °C and 10 Pa it forms at 10^-1.5 s⁻¹ for each site. That first reaction has doubts of its own.", "r²SCAN+rVV10": 1.26, "rev-vdW-DF2": 1.29, "optB88-vdW": 1.34, "HSE06-D3(BJ)": 1.24}, {"member": "amorphous Ta₂O₅ with 4.7 OH per nm²", "note": "MoO₂Cl* + H₂ → MoHO₂* + HCl. In r²SCAN+rVV10 its products lie 0.21 eV above that top, which can matter more to its rate. D3's coefficients for Mo switch near these structures, by a step of about 0.08 eV for each such atom, so HSE06-D3(BJ)'s values are less sure. The fragment is taken as given. By r²SCAN+rVV10 at 250 °C and 10 Pa it forms at 10^4.2 s⁻¹ for each site. That first reaction has doubts of its own.", "r²SCAN+rVV10": 1.37, "rev-vdW-DF2": 1.43, "optB88-vdW": 1.48, "HSE06-D3(BJ)": 1.43, "ωB97M-V": 1.58}, {"member": "amorphous TiO₂ with 4.1 OH per nm²", "note": "MoO₂Cl* + H₂ → MoHO₂* + HCl. D3's coefficients for Mo switch near these structures, by a step of about 0.09 eV for each such atom, so HSE06-D3(BJ)'s values are less sure. The fragment is taken as given. By r²SCAN+rVV10 at 250 °C and 10 Pa it forms at 10^4.2 s⁻¹ for each site. That first reaction has doubts of its own.", "r²SCAN+rVV10": 1.25, "rev-vdW-DF2": 1.27, "optB88-vdW": 1.29, "HSE06-D3(BJ)": 1.36, "ωB97M-V": 1.41}, {"member": "amorphous WO₃ with 4.1 OH per nm² (a model of tungsten's native oxide)", "note": "MoO₂Cl* + H₂ → MoHO₂* + HCl. Another proposed path, which might be lower, came to nothing in DFT. D3's coefficients for W switch near these structures, by a step of about 0.12 eV for each such atom, so HSE06-D3(BJ)'s values are less sure. The fragment is taken as given. By r²SCAN+rVV10 at 250 °C and 10 Pa it forms at 10^1.9 s⁻¹ for each site. That first reaction has doubts of its own.", "r²SCAN+rVV10": 1.36, "rev-vdW-DF2": 1.34, "optB88-vdW": 1.38, "HSE06-D3(BJ)": 1.32}, {"member": "hydroxylated monoclinic ZrO₂(-111), with 4.5 bridging OH per nm²", "note": "MoO₂Cl* + H₂ → MoHO₂* + HCl. D3's coefficients for Mo switch near these structures, by a step of about 0.10 eV for each such atom, so HSE06-D3(BJ)'s values are less sure. The fragment is taken as given. By r²SCAN+rVV10 at 250 °C and 10 Pa it forms at 10^4.2 s⁻¹ for each site. That first reaction has doubts of its own.", "r²SCAN+rVV10": 1.76, "rev-vdW-DF2": 1.73, "optB88-vdW": 1.8, "HSE06-D3(BJ)": 1.73, "ωB97M-V": 1.85}]}, {"quantity": "the fastest reaction's effective free-energy barrier G at 250 °C and 10 Pa, in eV, such that its rate for a site is (kT/h) exp(−G/kT)", "methods_and_checks": ["Plane-wave PAW DFT on slabs in the DFT code. Learned potentials proposed the structures, r²SCAN+rVV10 converged them, and any other method is a single point on those. Energies have no zero-point terms. The fastest of the searched reactions is taken for each member, by transition-state theory at 250 °C and 10 Pa, so its sort can change along the series. No rate can exceed the gas's collisions with a site. A star marks what is bound to the surface, and an amorphous face is one small patch, whose sites may not be typical. A product can fall back until its by-product leaves, or until a further step uses it up, which is assumed to take a second. An H atom that splits off an arriving molecule on a metal is assumed not to return. This method's transition states missed our check against measurements: r²SCAN+rVV10 put 18 of 19, mostly of small molecules on silicon and metals, lower against the gas than experiments do, and was off by 0.38 eV on average (76% of their mean size, or 3.7 decades in a rate at 250 °C), and rev-vdW-DF2 by 0.30 eV (59%). A second check judged r²SCAN+rVV10's mean errors by pass marks that we fixed beforehand. Its measurements are mostly of small molecules, and its desorptions mostly of weakly bound ones, near 200 K. The 55 free-energy barriers to desorption from metals were 22% off, mostly too high, which passes, but is no better than guessing one value for all (rev-vdW-DF2 was 30% off, mostly too low, and misses). Without Au and Ag r²SCAN+rVV10's error is 32%, which would miss. The 31 on bare oxides and graphite were 18% off, which passes (rev-vdW-DF2 was 29% off, and misses). The 20 prefactors of desorption were 1.5 decades off, mostly too high, which only just passes, but is no better than guessing one value for all. The 16 free-energy barriers to a first reaction on metals were 26% off, mostly too low, which misses (rev-vdW-DF2 was 26% off, mostly too low, and misses). The 14 free-energy barriers to a layer's decomposition on metals were 51% off, mostly too high, which misses, and is no better than guessing one value for all (rev-vdW-DF2 was 50% off, and misses). The worst was four times too high, in a perfect layer that left its fragments no free site, and 3 more layers gave no value. The 10 chances that a precursor reacts at a collision were 4.2 decades off, too high in 8, which misses, and is no better than guessing one value for all (rev-vdW-DF2 was 4.0 decades off, too high in 8, and misses). About half of those references are our estimates from the dose that saturates a face, whereas the calculation is for its best site. The 12 chances that H₂ or CH₄ reacts at a collision with a metal were 1.6 decades off, too high in 12, which passes (rev-vdW-DF2 was 1.0 decades off, too high in 10, and passes). The 43 full layers' densities were 27% off, which misses. On metals the outcome was right for 42 of 43 molecules that react on heating, and 18 of 27 that leave whole, which misses. Another 5 of its slowest cases hadn't ended. No rate was checked for a precursor of Mo, Ru or Hf, on a native oxide, or for any precursor on a layer. These are calculated steps on ideal slabs, and no forecast of whether or where a film grows, even where the methods agree. A rule that we built on such steps called 22 of 50 published cases of selective deposition rightly (44%), where always saying “no selectivity” gets 25."], "members": [{"member": "Si(100)-(2×1), with one H on each dimer atom", "note": "MoOCl(μ-O)* + H₂ → MoHCl(OH)(μ-O)*. The total spin changes on its way, and that crossing wasn't calculated. Its path passes through a reacted state 0.6 eV below its product in r²SCAN+rVV10, in which the new bonds aren't yet those of the equation. The reaction may stop there, and that earlier step has no rate of its own here. No value is given, since a reaction is crossed far faster than any lasts, so that the rate would rest on what happens next. The fragment is taken as given. By r²SCAN+rVV10 at 250 °C and 10 Pa it forms at 10^-6.6 s⁻¹ for each site. That first reaction has doubts of its own. A faster one sends the precursor's centre back to the gas, and so leaves no fragment. Our H-terminated Si(100) is taken to keep all its H, but a dimer's loss of H₂ costs only 2.2 eV on average in r²SCAN+rVV10. So a hot face has some bare dimers, whose reactions are left out, and can outweigh those that are given."}, {"member": "TiN(111), with a full layer of O in the places of the next N, and H on one O in three", "note": "MoO₂Cl* + H₂ → MoHOCl(OH)*. Bonds changed as its surface was relaxed, so that may differ from its description. No value is given, since a reaction is crossed far faster than any lasts, so that the rate would rest on what happens next. One of the face's protons moved to, or well towards, another atom under the bound molecule. The binding includes that, and no barrier to it was searched for. The fragment is taken as given. By r²SCAN+rVV10 at 250 °C and 10 Pa it forms at 10^2.7 s⁻¹ for each site. Our oxidised TiN ends in a closed, ordered layer, in which each O is bonded to three Ti, with no terminal OH or open Ti. In r²SCAN+rVV10 at 250 °C, eight inhibitors reacted 3 to 26 decades more slowly on it than on our amorphous TiO₂, so a real, disordered oxide on TiN may be far more reactive."}, {"member": "amorphous HfO₂ with 6.7 OH per nm²", "note": "MoO₂Cl* + H₂ → MoHO₂* + HCl. In r²SCAN+rVV10 its products lie 0.31 eV above that top, which can matter more to its rate. In r²SCAN+rVV10 that rate is 10^-8.9 s⁻¹. D3's coefficients for Mo switch near these structures, by a step of about 0.09 eV for each such atom, so HSE06-D3(BJ)'s values are less sure. The fragment is taken as given. By r²SCAN+rVV10 at 250 °C and 10 Pa it forms at 10^4.2 s⁻¹ for each site. That first reaction has doubts of its own.", "r²SCAN+rVV10": 2.27, "rev-vdW-DF2": 2.22, "optB88-vdW": 2.25, "HSE06-D3(BJ)": 2.25, "ωB97M-V": 2.44}, {"member": "amorphous MoO₃ with 4.1 OH per nm² (a model of molybdenum's native oxide)", "note": "MoO₂Cl* + H₂ → MoHO₂* + HCl. Its top is the highest structure on the lowest way through all that DFT's search calculated, and may be no true saddle. In r²SCAN+rVV10 that rate is 10^-9.6 s⁻¹. D3's coefficients for Mo switch near these structures, by a step of about 0.18 eV for each such atom, so HSE06-D3(BJ)'s values are less sure. The fragment is taken as given. By r²SCAN+rVV10 at 250 °C and 10 Pa it forms at 10^-1.5 s⁻¹ for each site. That first reaction has doubts of its own.", "r²SCAN+rVV10": 2.35, "rev-vdW-DF2": 2.37, "optB88-vdW": 2.41, "HSE06-D3(BJ)": 2.34}, {"member": "amorphous Ta₂O₅ with 4.7 OH per nm²", "note": "MoO₂Cl* + H₂ → MoHO₂* + HCl. In r²SCAN+rVV10 its products lie 0.21 eV above that top, which can matter more to its rate. In r²SCAN+rVV10 that rate is 10^-10.7 s⁻¹. D3's coefficients for Mo switch near these structures, by a step of about 0.08 eV for each such atom, so HSE06-D3(BJ)'s values are less sure. The fragment is taken as given. By r²SCAN+rVV10 at 250 °C and 10 Pa it forms at 10^4.2 s⁻¹ for each site. That first reaction has doubts of its own.", "r²SCAN+rVV10": 2.46, "rev-vdW-DF2": 2.52, "optB88-vdW": 2.56, "HSE06-D3(BJ)": 2.49, "ωB97M-V": 2.67}, {"member": "amorphous TiO₂ with 4.1 OH per nm²", "note": "MoO₂Cl* + H₂ → MoHO₂* + HCl. In r²SCAN+rVV10 that rate is 10^-9.7 s⁻¹. D3's coefficients for Mo switch near these structures, by a step of about 0.09 eV for each such atom, so HSE06-D3(BJ)'s values are less sure. The fragment is taken as given. By r²SCAN+rVV10 at 250 °C and 10 Pa it forms at 10^4.2 s⁻¹ for each site. That first reaction has doubts of its own.", "r²SCAN+rVV10": 2.36, "rev-vdW-DF2": 2.39, "optB88-vdW": 2.39, "HSE06-D3(BJ)": 2.45, "ωB97M-V": 2.51}, {"member": "amorphous WO₃ with 4.1 OH per nm² (a model of tungsten's native oxide)", "note": "MoO₂Cl* + H₂ → MoHO₂* + HCl. Another proposed path, which might be lower, came to nothing in DFT. In r²SCAN+rVV10 that rate is 10^-10.3 s⁻¹. D3's coefficients for W switch near these structures, by a step of about 0.12 eV for each such atom, so HSE06-D3(BJ)'s values are less sure. The fragment is taken as given. By r²SCAN+rVV10 at 250 °C and 10 Pa it forms at 10^1.9 s⁻¹ for each site. That first reaction has doubts of its own.", "r²SCAN+rVV10": 2.43, "rev-vdW-DF2": 2.4, "optB88-vdW": 2.43, "HSE06-D3(BJ)": 2.37}, {"member": "hydroxylated monoclinic ZrO₂(-111), with 4.5 bridging OH per nm²", "note": "MoO₂Cl* + H₂ → MoHO₂* + HCl. In r²SCAN+rVV10 that rate is 10^-12.4 s⁻¹. D3's coefficients for Mo switch near these structures, by a step of about 0.10 eV for each such atom, so HSE06-D3(BJ)'s values are less sure. The fragment is taken as given. By r²SCAN+rVV10 at 250 °C and 10 Pa it forms at 10^4.2 s⁻¹ for each site. That first reaction has doubts of its own.", "r²SCAN+rVV10": 2.64, "rev-vdW-DF2": 2.65, "optB88-vdW": 2.69, "HSE06-D3(BJ)": 2.59, "ωB97M-V": 2.71}]}]}